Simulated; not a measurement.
{"formula": "Cs2HAsO4·2H2O", "space_group": "P2_1/c", "property": "effective masses", "method": {"name": "r²SCAN without spin–orbit coupling or phonons, as the bare bands' conductivity masses, averaged over each edge's carriers at 300 K", "program": "The DFT code and BoltzTraP2 26.3.1", "known_error": "We have no test on bands as narrow as its holes', whose masses depend strongly on the functional, and whose real carriers often hop as small polarons, while in our tests the electrons' masses of 12 semiconductors were 8% off HSE06's."}, "notes": ["A carrier's mass is the harmonic mean over directions.", "The distance to the next band is the least at one k-point, among the states within 0.1 eV of the edge.", "A density-of-states mass gives the effective density of states at 300 K, and can lie under the conductivity mass where a band isn't parabolic.", "Values are capped at 50 mₑ. A heavier mass is only rough, and the interpolation's noise can make it far too light.", "Coordinates of k are in the reciprocal axes of the conventional cell.", "The remaining notes are on the crystal's structure and ground state.", "The gap in r²SCAN is typically 20 to 30% too narrow, by our tests."], "structure": {"cell": {"a": 7.787, "b": 14.315, "c": 8.196, "beta": 118.1}, "sites": [["Cs", "4e", 0.2409, 0.2322, 0.2448], ["Cs", "4e", 0.2491, 0.5803, 0.7528], ["H", "4e", 0.1481, 0.0791, 0.454], ["H", "4e", 0.1829, 0.0264, 0.8792], ["H", "4e", 0.2758, 0.7359, 0.4866], ["H", "4e", 0.3212, 0.0287, 0.6223], ["H", "4e", 0.3544, 0.0772, 0.0488], ["As", "4e", 0.2463, 0.6405, 0.2398], ["O", "4e", 0.0744, 0.5763, 0.2558], ["O", "4e", 0.1481, 0.7174, 0.0647], ["O", "4e", 0.2167, 0.0831, 0.9562], ["O", "4e", 0.2856, 0.0861, 0.5472], ["O", "4e", 0.3672, 0.7058, 0.4452], ["O", "4e", 0.4247, 0.5768, 0.2355]], "relaxed_in": "r²SCAN", "starting_structure": "a measured one from the Crystallography Open Database"}, "values": {"electron_mass_mₑ": 0.5, "electron_masses_by_direction_mₑ": {"at 6° from the normal to the bc plane": 0.48, "at 6° from c": 0.49, "along b": 0.54}, "electron_density_of_states_mass_mₑ": 0.49, "effective_density_of_conduction_states_at_300_K_per_cm3": 8.7e+18, "conduction_bottom_at": "Γ", "distance_to_the_next_conduction_band_eV": 0.57, "hole_mass_mₑ": 40, "hole_masses_by_direction_mₑ": {"at 6° from [101]": 22, "along b": "over 50", "at 2° from [10−1]": "over 50"}, "hole_density_of_states_mass_mₑ": 17, "effective_density_of_valence_states_at_300_K_per_cm3": 1.7e+21, "valence_top_at": "near k = (0.35, 0, −0.31)", "distance_to_the_next_valence_band_eV": 0.0}, "ground_state": {"method": "r²SCAN", "program": "dft", "energy_above_hull_meV_per_atom": 0, "magnetic_order": "none"}, "notes_on_the_results": {"notes": ["Holes, whose edge lies at a point near k = (0.35, 0, −0.31): 22.3 mₑ at 6° from [101], 59 along b and 76 at 2° from [10−1], with a harmonic mean of 39.9. Their density-of-states mass, with all bands and valleys, is 16.8 mₑ. At the edge's own wavevector, the next band lies 0.02 eV lower. Among the states within 0.1 eV of the edge, that vertical distance falls to zero."]}, "run_times": {"this_property": ["r²SCAN single point with band energies, 7 runs (56 atoms, 20 k-points): from 11 s (bands at 1 k-point) to 1.9 min (bands at 320 k-points) on 16 vCPUs (AMD EPYC), summing to 8.0 min.", "BoltzTraP2, band interpolation and Boltzmann transport (56 atoms, 14 bands, 387 irreducible k-points): 9 s on 4 vCPUs (Intel Xeon).", "Together these used 2.1 vCPU-hours."]}}